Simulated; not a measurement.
{"formula": "ScCoAs", "space_group": "P2_1/m", "property": "electric field gradients and quadrupole couplings", "method": {"name": "r²SCAN", "program": "dft", "known_error": "In our tests on 74 crystals, none a known magnet or with a U, 83 quadrupole couplings lay typically 10% from the measured ones, but small ones can be far off, and in four salts with nearly degenerate d orbitals Fe's Mössbauer splittings were mostly 1.6 to 3 times too large."}, "notes": ["The gradients are for atoms at rest. Vzz is the tensor's principal value of largest size. A coupling is the size of eQVzz/h, for the isotope's tabulated quadrupole moment Q (Stone, IAEA, INDC(NDS)-0833, 2021). A site's number counts its element's sites in the structure's order.", "The gradients are those of the magnetic state, whose order, uneven filling of the orbitals or slight distortion can give a site a gradient or an asymmetry that the structure's symmetry forbids. Where it makes a site's atoms differ, the largest is given. An NQR line leaves out the hyperfine field of that order, which would split it.", "The remaining notes are on the crystal's structure and ground state.", "r²SCAN puts the magnetic metals Cr, Fe and Co too low in energy beside many of their compounds, so one that has been made can seem unstable, most of all where that element is among its competing phases.", "r²SCAN can give a metal moments that are too large, or that the real one lacks, and can choose the wrong order."], "caution": "Some of these results are doubtful; see the notes after them.", "structure": {"cell": {"a": 6.389, "b": 3.875, "c": 10.953, "beta": 90.07}, "sites": [["Sc", "2e", 0.0124, 0.25, 0.3008], ["Sc", "2e", 0.5102, 0.25, 0.3723], ["Sc", "2e", 0.6682, 0.25, 0.0755], ["Co", "2e", 0.0084, 0.25, 0.9132], ["Co", "2e", 0.1494, 0.25, 0.54], ["Co", "2e", 0.6522, 0.25, 0.7916], ["As", "2e", 0.2337, 0.25, 0.0934], ["As", "2e", 0.2743, 0.25, 0.7506], ["As", "2e", 0.7745, 0.25, 0.5741]], "relaxed_in": "r²SCAN", "starting_structure": "a calculated one from the Alexandria database"}, "values": {"sites": {"Sc1": {"Vzz_1e21_V_per_m2": -1.52, "asymmetry": 0.44, "isotope": "45Sc", "quadrupole_coupling_size_MHz": 8.11, "highest_NQR_line_MHz": 1.7}, "Sc2": {"Vzz_1e21_V_per_m2": 0.22, "asymmetry": 0.58, "isotope": "45Sc", "quadrupole_coupling_size_MHz": 1.16, "highest_NQR_line_MHz": 0.24}, "Sc3": {"Vzz_1e21_V_per_m2": -0.94, "asymmetry": 0.32, "isotope": "45Sc", "quadrupole_coupling_size_MHz": 4.99, "highest_NQR_line_MHz": 1.06}, "Co1": {"Vzz_1e21_V_per_m2": 3.43, "asymmetry": 0.55, "isotope": "59Co", "quadrupole_coupling_size_MHz": 34.9, "highest_NQR_line_MHz": 7.23}, "Co2": {"Vzz_1e21_V_per_m2": 4.73, "asymmetry": 0.88, "isotope": "59Co", "quadrupole_coupling_size_MHz": 48.1, "highest_NQR_line_MHz": 9.45}, "Co3": {"Vzz_1e21_V_per_m2": -3.11, "asymmetry": 0.58, "isotope": "59Co", "quadrupole_coupling_size_MHz": 31.6, "highest_NQR_line_MHz": 6.54}, "As1": {"Vzz_1e21_V_per_m2": 5.92, "asymmetry": 0.87, "Vzz_axis": "at 56° to its shortest bond (to Co)", "isotope": "75As", "quadrupole_coupling_size_MHz": 44.5, "highest_NQR_line_MHz": 24.9}, "As2": {"Vzz_1e21_V_per_m2": -4.47, "asymmetry": 0.18, "Vzz_axis": "along b", "isotope": "75As", "quadrupole_coupling_size_MHz": 33.6, "highest_NQR_line_MHz": 16.9}, "As3": {"Vzz_1e21_V_per_m2": 4.82, "asymmetry": 0.21, "Vzz_axis": "at 56° to its shortest bond (to Co)", "isotope": "75As", "quadrupole_coupling_size_MHz": 36.3, "highest_NQR_line_MHz": 18.3}}}, "ground_state": {"method": "r²SCAN", "program": "dft", "energy_above_hull_meV_per_atom": 153, "magnetic_order": "ferromagnetic"}, "notes_on_the_results": {"notes": ["By Löwdin's projections, As1's p orbital along the axis of Vzz holds 1.31 electrons, and the two across it 1.37 each on average; As2's p orbital along the axis of Vzz holds 1.38 electrons, and the two across it 1.35 each on average; As3's p orbital along the axis of Vzz holds 1.33 electrons, and the two across it 1.36 each on average. These counts move charge from anions to cations, so they compare only between sites with like neighbours, and to about 0.03 electron. In our tests an imbalance of under 0.2 electron followed the gradient poorly.", "At Sc1, Sc2, Sc3, Co1, Co2 and Co3, a coarser mesh of k-points may change the gradient by up to a quarter, or by 0.04 × 10²¹ V/m² where it is small.", "Where the asymmetry is near 1, Vzz's sign and axis say little.", "The remaining notes are on the crystal's structure and ground state.", "Another structure of this formula, one built by analogy with a form of ScCoP, in space group Pnma, lies 20 meV per atom below the crystal."]}, "run_times": {"this_property": ["r²SCAN single point with electric field gradients, 2 runs (18 atoms, spin-polarised): 3.7 min (336 k-points) and 5.0 min (640 k-points) on 16 vCPUs (Intel Xeon).", "r²SCAN single point (18 atoms, 336 k-points, spin-polarised): 2.5 min on 16 vCPUs (Intel Xeon).", "Together these used 3.0 vCPU-hours."]}}